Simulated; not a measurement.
{"formula": "LuP3O9", "space_group": "Cc", "property": "piezoelectric response", "method": {"name": "r²SCAN, from the Berry phases and stresses of strained cells, the Born charges and the vibrations at Γ, at 0 K", "program": "dft", "known_error": "In our tests of r²SCAN on three crystals like wurtzite, d₃₃ was 2 to 20% from the measured one, and a soft crystal's coefficients, or those whose electrons' and atoms' parts largely cancel, can be much further off."}, "notes": ["The coefficients are the independent ones of one domain, in Voigt's notation, with x along a and y in the plane of a and b. e is for a held strain, and d for a free crystal. Both change sign in the inverted crystal.", "The remaining notes are on the crystal's structure and ground state.", "The gap in r²SCAN is typically 20 to 30% too narrow, by our tests."], "caution": "The crystal's structure or ground state is in some doubt; see the notes after the results.", "structure": {"cell": {"a": 14.032, "b": 6.687, "c": 9.972, "beta": 127.51}, "sites": [["Lu", "4a", 0, 0.2338, 0], ["P", "4a", 0.1499, 0.4129, 0.8336], ["P", "4a", 0.2574, 0.0778, 0.773], ["P", "4a", 0.3497, 0.3951, 0.6651], ["O", "4a", 0.0626, 0.3226, 0.8542], ["O", "4a", 0.1024, 0.4863, 0.1709], ["O", "4a", 0.1359, -0.0075, 0.1275], ["O", "4a", 0.2291, 0.4289, 0.4798], ["O", "4a", 0.2476, 0.2489, 0.876], ["O", "4a", 0.3213, 0.1828, 0.7037], ["O", "4a", 0.3441, 0.0718, 0.3988], ["O", "4a", 0.3633, 0.4531, 0.285], ["O", "4a", 0.4524, 0.3716, 0.6594]], "relaxed_in": "r²SCAN", "starting_structure": "a calculated one from the Materials Project"}, "values": {"largest_longitudinal_e_C_per_m2": 0.16, "largest_longitudinal_d_pC_per_N": 3.0, "largest_shear_d_pC_per_N": 4.3, "size_of_hydrostatic_d_pC_per_N": 3.7, "largest_longitudinal_g_mV_m_per_N": 62.1, "largest_thickness_coupling_k2_percent": 1.0, "largest_shear_thickness_coupling_k2_percent": 1.0, "largest_clamped_film_e31f_C_per_m2": 0.23, "largest_harvesting_figure_GPa": 1.1, "e_C_per_m2": {"e11": -0.1, "e12": -0.19, "e13": -0.12, "e15": -0.02, "e24": 0.15, "e26": 0.08, "e31": 0.0, "e32": 0.06, "e33": -0.07, "e35": -0.07}, "d_pC_per_N": {"d11": -0.6, "d12": -2.0, "d13": -1.0, "d15": -1.3, "d24": 4.1, "d26": 1.2, "d31": -0.5, "d32": 1.4, "d33": -1.8, "d35": -2.7}, "elastic_constants_GPa": {"C11": 106, "C12": 22.8, "C13": 13.2, "C22": 77.5, "C23": 25.8, "C33": 59.8, "C44": 35.2, "C55": 29.5, "C66": 41.6, "C15": -18.0, "C25": -3.5, "C35": -3.5, "C46": 8.4}}, "ground_state": {"method": "r²SCAN", "program": "dft", "energy_above_hull_meV_per_atom": 11, "magnetic_order": "none"}, "notes_on_the_results": {"notes": ["The longitudinal e is largest in size along (x, y, z) = (0.62, 0.00, 0.79), at −0.16 C/m². Of that, +0.14 comes from the electrons with the atoms held, and −0.30 from the atoms' shifts, which follow the vibration at 157 cm⁻¹ (74% O and 19% Lu, by kinetic energy).", "A plate's most nearly longitudinal thickness vibration has a coupling k² of up to 1.0%, with the plate's normal along (x, y, z) = (0.59, 0.00, 0.81). Along it, the static permittivity with the cell held is 5.5, and the stiffness against stretching is 55 GPa. A shear thickness vibration's k² is up to 1.0%, with the normal along (x, y, z) = (−0.21, 0.98, 0.08). Its motion is along (x, y, z) = (0.77, 0.25, 0.59), with an e of 0.15 C/m² in size and a stiffness at zero field of 45.6 GPa. The static permittivity along that normal is 5.8.", "In a film that its substrate holds in the plane, the transverse coefficient e₃₁,f, which is the charge on its faces for a stretch in the plane, is up to 0.23 C/m² in size, with the film's normal along (x, y, z) = (0.66, 0.66, 0.35). With that normal, e₃₁,f is −0.23 C/m² for a stretch along (x, y, z) = (−0.35, 0.69, −0.64), against −0.02 for one across that. Of the −0.23, +0.11 comes from the electrons with the atoms held, and −0.34 from the atoms' shifts, to which the vibration at 157 cm⁻¹ (74% O and 19% Lu, by kinetic energy) gives −0.18. The harvesting figure e₃₁,f²/ε is up to 1.1 GPa, with the normal along (x, y, z) = (0.71, 0.63, 0.32), where the film's relative permittivity is 5.6.", "In size, the largest longitudinal d is 3.0 pC/N, along (x, y, z) = (0.53, 0.00, 0.85). The largest voltage coefficient g of a plate with electrodes on its faces, which is d over the free crystal's permittivity, both along its normal, is 62.1 mV m/N, along (x, y, z) = (0.52, 0.00, 0.85). The largest shear coefficient of any cut is 4.3 pC/N in size, with the field along b, and the shear in a plane that contains the field. The hydrostatic coefficient, which is the polarisation that an equal pressure on all sides gives, is 3.7 pC/N in size.", "The remaining notes are on the crystal's structure and ground state.", "The crystal lies 11 meV per atom above another structure of this formula, one from the Materials Project in space group P2_1/m."]}, "run_times": {"this_property": ["r²SCAN DFPT Γ-point phonons, permittivity and Born charges with their ground state (26 atoms, 30 k-points, further k-points of its own for the field's response): 2.1 min on 16 vCPUs (AMD EPYC).", "r²SCAN single point with Berry-phase polarisation, 6 runs (26 atoms, 4×4×4 k-mesh): 68 s to 3.5 min each on 4 vCPUs, summing to 14 min.", "r²SCAN single point with Berry-phase polarisation, 3 runs (26 atoms, 4×4×4 k-mesh): 31 to 80 s each on 16 vCPUs (AMD EPYC), summing to 2.4 min.", "Together these used 2.1 vCPU-hours."]}}